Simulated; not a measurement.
{"formula": "AgGaTeS", "space_group": "Cc", "property": "surface energy and band edges", "of": {"face": "(1 1 -1)", "terminations": ["S, with Ga at 0.32 Å beneath it as cut", "Ag, with S at 0.68 Å beneath it as cut"]}, "method": {"name": "r²SCAN+rVV10 on a slab", "program": "dft"}, "notes": ["The cut breaks 5.2 Ag–S (2.53 to 2.54 Å), 2.6 Ag–Te (2.81 Å) and 2.6 Ga–S (2.30 Å) bonds per nm², for the two new faces together.", "The slab's two sides differ, so its energy and stress are their means, and any pair of numbers is in the order of the terminations.", "The slab is bare and stoichiometric. A learned potential (PET-OMat) chose its cut.", "The values leave out spin–orbit coupling.", "The remaining notes are on the crystal's structure and ground state.", "r²SCAN+rVV10 puts Cu's and Ag's filled d levels too high, so such a compound's gap is typically 0.6 to 1.1 eV too narrow, and can close."], "caution": "Some of these results are doubtful; see the notes after them.", "structure": {"cell": {"a": 8.519, "b": 8.545, "c": 6.87, "beta": 125.84}, "sites": [["Ag", "4a", 0, 0.152, 0], ["Ga", "4a", 0.0377, 0.3894, 0.5004], ["Te", "4a", 0.1611, 0.1314, 0.7473], ["S", "4a", 0.1377, 0.3969, 0.253]], "relaxed_in": "r²SCAN+rVV10", "starting_structure": "a calculated one, made by putting other elements into a structure from the Materials Project or the Crystallography Open Database and relaxing it with the learned potential PET-OMat", "slab": {"atoms": 32, "thickness_A": 20.9, "surface_cell": {"a": 6.03, "b": 7.02, "gamma": 114.0}}}, "values": {"mean_surface_energy_J_per_m2": null, "ionisation_energy_eV": null, "electron_affinity_eV": null}, "ground_state": {"method": "r²SCAN+rVV10", "program": "dft", "energy_above_hull_meV_per_atom": 27, "magnetic_order": "none"}, "notes_on_the_results": {"notes": ["As cut, the slab has an electric field inside, from a polar cut or from charge that passes between its sides, and it wasn't relaxed. Another termination of this face needn't have one. Such a field tilts a slab's levels, and makes its energy depend on its thickness. So its figures are unreliable, and none is given as a value."], "on_the_method": {"known_error": "None applies, since it gives no value."}}, "run_times": {"this_property": ["The learned potential PET-OMat, first guess at the structure, which DFT may not use (8 atoms): 8 s on 4 vCPUs (Intel Xeon).", "The learned potential PET-OMat, screening and relaxations of candidate slabs, 5 runs (at most 128 atoms): from 42 s (1 face) to 3.9 min (13 faces) on 16 vCPUs (Intel Xeon), summing to 7.8 min.", "r²SCAN+rVV10 relaxation in a fixed cell, 6 runs (cell with vacuum): from 28 s (24 atoms, 9 k-points, 5 steps) to 69 s (64 atoms, 3 k-points, 6 steps) on 16 vCPUs (AMD EPYC), summing to 4.5 min.", "r²SCAN+rVV10 single point, 9 runs: from 13 s (8 atoms, 54 k-points) to 72 s (24 atoms, 9 k-points, cell with vacuum) on 4 vCPUs (AMD EPYC), summing to 4.9 min.", "r²SCAN+rVV10 single point, 11 runs (cell with vacuum): from 16 s (40 atoms, 2 k-points) to 69 s (64 atoms, 8 k-points) on 16 vCPUs (AMD EPYC), summing to 6.1 min.", "r²SCAN+rVV10 single point with band energies, 3 runs (cell with vacuum): from 61 s (40 atoms, 9 k-points, bands at 20 k-points) to 3.0 min (64 atoms, 8 k-points, bands at 17 k-points) on 16 vCPUs (AMD EPYC), summing to 5.0 min.", "r²SCAN+rVV10 single point with band energies, 2 runs (8 atoms, bands at 1 k-point): 11 s (36 k-points) and 17 s (75 k-points) on 4 vCPUs (AMD EPYC).", "HSE06 single point with band energies (8 atoms, 75 k-points, bands at 4 k-points): 43 s on 16 vCPUs (AMD EPYC).", "HSE06 single point, 3 runs (cell with vacuum): from 5.3 min (24 atoms, 4 k-points) to 6.5 min (40 atoms, 2 k-points) on 16 vCPUs (AMD EPYC), summing to 17 min.", "Together these used 11 vCPU-hours.", "These runs were for 8 cuts of its faces together."]}}